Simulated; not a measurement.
{"title": "Diffusion of Bi through MoP, by P vacancies", "series": ["Bi in conducting borides, oxides and phosphides, on a non-metal's site", "Guests in MoP, on the P site"], "method": "Plane-wave PAW DFT in our DFT code, in a neutral periodic cell of the ideal crystal, of fixed size, at 0 K, with no zero-point energy or spin–orbit coupling. The learned potential PET-OMat-S 1.0 proposed starting structures, and gives none of the values. r²SCAN relaxed them with quicker settings: a 2×2×2 k-mesh, a smearing of 0.2 eV, coarser grids, larger cores for a host's late metals, and plane waves that fade out around 390 eV. r²SCAN's energies are single points at those structures, on a 5×5×5 mesh (interpolated from a coarser one) with that cutoff at 450 eV and a search for lower electronic and magnetic states, and are extrapolated from a smearing of 0.1 eV to none. PBEsol, RPBE and optB86b-vdW gave single points on the coarse mesh, with spin only where r²SCAN has moments and with those structures stretched to each one's own lattice, and take r²SCAN's correction for the mesh.", "search": "The potential found 12 forms and tried 58 paths between them. r²SCAN then made 13 relaxations, screened the saddles that could matter by single points, and made 5 climbing-image elastic bands, from bent starts. No saddle's vibrations were calculated. The search allows one vacancy, within 5.8 Å of the guest, and at most one host atom on a wrong site, so it leaves out clusters of vacancies. This is diffusion through the perfect lattice, while in a real film grain boundaries are often much faster.", "definitions": "The migration barrier is the highest saddle of the lowest path found on which the guest can travel without end, over the defect's lowest form. The pair has to travel as a whole, so the vacancy must also get round the guest, or leave it and come back. A binding energy is positive where the two attract. The activation energies are the highest saddle over the lone guest on its site, with and without the cost of making the vacancy, and hold at low temperature while few guests are paired. But where a vacancy costs less than the binding energy, most guests on these sites are paired in equilibrium, so the one with equilibrium vacancies counts from the pair, and equals the migration barrier. Clusters aren't allowed for. A guest that prefers another sort of site has to pay that difference too. A removed host atom goes to a reservoir at either of two limits. Each is where the host meets that pure element (body-centred cubic Mo; black P) or, if that comes first, where the other element's vacancies cost nothing. Each method has its own limits, which are named as in r²SCAN. These are outer bounds, which ignore antisites, the host's other compounds and any that the guest would form. A relaxation volume is by how much the defect would swell the crystal at a fixed shape (which the bulk modulus also assumes), and directions are on the conventional cell's three axes.", "known_errors": "Against measurements, the main method's activation energies with equilibrium vacancies, taken at a pure element's chemical potential or midway between the two and not at these records' narrower limits, were 51% off on average (2.25 eV, and at worst 101% too high, for Mo in MoSi₂) for 10 cases in TiC, ZrC, NbC, NiAl, MoSi₂, TiSi₂, CoSi₂ and TiN, and 9 were too high. That misses our mark for the values. The other functionals erred alike. The cell's size and the search's limits explain a part. The rest, which wasn't tested, is probably that real samples are off stoichiometry, and diffuse by clusters of defects or along boundaries. So diffusion in a real film may be many decades faster. The barrier wasn't checked apart from the other terms. In tests, a final mesh 1.6 times as dense moved 9 barriers by 0.01 eV on average (0.4% of their size, and 0.03 eV at most), and 21 vacancies' formation energies by 0.03 eV on average (1.4% of their size, and 0.13 eV at most). Cells of twice the size moved 14 barriers by 0.09 eV on average (3.0% of their size, and 0.39 eV at most), and 12 vacancies' formation energies by 0.07 eV on average (2.3% of their size, and 0.29 eV at most). VASP in our DFT code's place moved 7 barriers by 0.01 eV on average (0.3% of their size, and 0.02 eV at most), and 4 vacancies' formation energies by 0.01 eV on average (0.3% of their size, and 0.02 eV at most). The search can miss a lower path or form. Of 53 routes that a test searched again, twice as hard and with other potentials, 4 ended with a saddle or a resting form over 0.1 eV lower, and 2 with one that much higher, by up to 23% of the barrier. Binding energies are less sure in proportion. The denser mesh moved 7 of them by 0.03 eV on average (9% of their size, and 0.06 eV at most), and the larger cells moved 10 by 0.04 eV (10%, and 0.14 eV at most).", "host": {"name": "MoP", "structure": "WC type", "space_group": "P-6m2 (187)", "r²SCAN lattice constants, Å": [3.236, 3.236, 3.181], "r²SCAN bulk modulus, GPa": 233, "supercell": "128 sites, at least 12.73 Å from their images", "formation energy, eV per atom": {"r²SCAN": -0.71, "PBEsol": -0.76, "RPBE": -0.63, "optB86b-vdW": -0.69}, "r²SCAN mean Bader charges, e": {"Mo": 0.81, "P": -0.81}, "r²SCAN chemical potentials, in eV from the pure elements'": {"Mo-rich": {"Mo": 0.0, "P": -1.41}, "P-rich": {"Mo": -1.41, "P": 0.0}}}, "values": {"migration barrier, eV": {"r²SCAN": 2.62, "PBEsol": 2.56, "RPBE": 2.43, "optB86b-vdW": 2.52}, "vacancy's formation energy, eV": {"against pure P": {"r²SCAN": 3.21, "PBEsol": 3.21, "RPBE": 2.8, "optB86b-vdW": 3.13}, "Mo-rich": {"r²SCAN": 1.79, "PBEsol": 1.69, "RPBE": 1.54, "optB86b-vdW": 1.76}, "P-rich": {"r²SCAN": 3.21, "PBEsol": 3.21, "RPBE": 2.8, "optB86b-vdW": 3.13}}, "activation energy with equilibrium vacancies, eV": {"Mo-rich": {"r²SCAN": 4.24, "PBEsol": 4.08, "RPBE": 3.81, "optB86b-vdW": 4.11}, "P-rich": {"r²SCAN": 5.65, "PBEsol": 5.6, "RPBE": 5.07, "optB86b-vdW": 5.48}}, "binding energy of the lowest pair, eV": {"r²SCAN": 0.18, "PBEsol": 0.17, "RPBE": 0.16, "optB86b-vdW": 0.17}, "activation energy at a fixed concentration of vacancies, eV": {"r²SCAN": 2.44, "PBEsol": 2.39, "RPBE": 2.27, "optB86b-vdW": 2.35}, "r²SCAN binding energy of a pair 5.6 Å apart, eV": 0.16, "the path's highest hop that moves the guest": {"in which": "the guest moves 3.05 Å", "its top over the lowest pair, eV": {"r²SCAN": 2.62, "PBEsol": 2.56, "RPBE": 2.43, "optB86b-vdW": 2.52}}, "directions": "That barrier is for travel within the (0 0 1) plane or any equivalent. A vacancy that goes further than 5.8 Å from the guest wasn't tried, and might open more directions at that barrier.", "migration barrier in all three dimensions (an upper bound), eV": {"r²SCAN": 3.56, "PBEsol": 3.91, "RPBE": 3.41, "optB86b-vdW": 3.66}, "agreement": "r²SCAN, PBEsol, RPBE and optB86b-vdW put the migration barrier from 2.43 to 2.62 eV, a spread of 7% of r²SCAN's value."}, "rates": {"about": "Each is log₁₀ of a rate in s⁻¹, as ν exp(−E/kT) with that functional's energy. ν is 2.6 THz, the frequency in a sine-shaped well of the limiting hop's r²SCAN height, length and mass. That leaves out the entropy and the number of equivalent hops, which can add two or more decades, and an error of 0.1 eV is 0.75 decades at 400 °C.", "one pair's passages over the highest saddle": {"100 °C": {"r²SCAN": -23.0, "PBEsol": -22.2, "RPBE": -20.4, "optB86b-vdW": -21.7}, "400 °C": {"r²SCAN": -7.2, "PBEsol": -6.8, "RPBE": -5.8, "optB86b-vdW": -6.5}, "800 °C": {"r²SCAN": 0.1, "PBEsol": 0.4, "RPBE": 1.0, "optB86b-vdW": 0.6}}}, "the lowest form, in r²SCAN": {"form": "The guest is on a site of P, 0.1 Å from its centre. Empty site: P (3.1 Å from the guest).", "guest's nearest atoms' distances, Å": {"Mo": [2.62, 2.62, 2.64, 2.64, 2.66, 2.66], "P": [3.14, 3.14, 3.17, 3.23, 3.29, 3.32, 3.37]}, "guest's Bader charge, e": -0.14, "guest's Bader volume, Å³": 20.0, "guest's moment, μB": 0.0, "relaxation volume, Å³": 8.1, "atoms around the guest (x y z from it, Å)": "Mo 1.71 1.00 -1.72; Mo 1.71 1.00 1.72; Mo -0.08 -2.05 1.67; Mo -0.08 -2.05 -1.67; Mo -1.84 0.98 1.66; Mo -1.84 0.98 -1.66; P -0.07 -0.01 -3.14; P -0.07 -0.01 3.14; P 1.59 2.74 0.00; P 1.58 -2.82 0.00; P -1.72 2.80 0.00; P -1.71 -2.85 0.00; P -3.37 -0.02 0.00"}, "the highest saddle, in r²SCAN": {"on a hop in which": "the guest moves 3.05 Å", "guest's nearest atoms' distances, Å": {"Mo": [2.5, 2.5, 2.73, 2.73, 2.73, 2.73], "P": [2.58]}, "guest's Bader charge, e": -0.13, "guest's Bader volume, Å³": 21.0, "guest's moment, μB": 0.0, "relaxation volume, Å³": 11.5, "atoms around the guest (x y z from it, Å)": "Mo 0.00 1.70 -1.83; Mo 0.00 1.70 1.83; P -0.01 -2.58 0.00; Mo 1.60 -1.48 1.64; Mo 1.60 -1.48 -1.64; Mo -1.60 -1.48 1.64; Mo -1.60 -1.48 -1.64; P -0.01 3.37 0.00"}, "path": {"about": "Energies here are r²SCAN's with the quicker settings, over form A, which is the lowest with the final ones. These hops can be repeated without end, and each round advances the guest by 2.8 Å along [1 -1 0] on average.", "forms": {"A": {"energy, eV": 0.0, "form": "The guest is on a site of P, 0.1 Å from its centre. Empty site: P (3.1 Å from the guest)."}, "B": {"energy, eV": 1.63, "form": "The guest is on a site of P, 0.1 Å from its centre. Empty or shared sites: P (3.2 Å from the guest), P (3.2 Å from the guest). An atom of P (3.4 Å from the guest) lies off the sites, 2.3 Å from an atom of P."}, "C": {"energy, eV": 1.76, "form": "The guest is on a site of P, 0.12 Å from its centre. Empty or shared sites: P (3.1 Å from the guest), P (5.5 Å from the guest). An atom of P (4.6 Å from the guest) lies off the sites, 2.31 Å from an atom of Mo."}, "D": {"energy, eV": 0.15, "form": "The guest is on a site of P, 0.01 Å from its centre. Empty site: P (5.6 Å from the guest)."}}, "hops": [{"from": "A", "to": "B", "in which": "an atom of P moves 1.68 Å", "top, eV": 1.89}, {"from": "B", "to": "A", "in which": "an atom of P moves 1.68 Å", "top, eV": 1.89}, {"from": "A", "to": "C", "in which": "an atom of P moves 1.71 Å", "top, eV": 1.96}, {"from": "C", "to": "D", "in which": "an atom of P moves 1.64 Å", "top, eV": 1.93}, {"from": "D", "to": "C", "in which": "an atom of P moves 1.64 Å", "top, eV": 1.93}, {"from": "C", "to": "A", "in which": "an atom of P moves 1.71 Å", "top, eV": 1.96}, {"from": "A", "to": "A", "in which": "the guest moves 3.05 Å", "top, eV": 2.64}]}, "run_times": ["r²SCAN relaxation of the perfect supercell, in our DFT code (128 atoms): 72 s on 16 vCPUs (AMD EPYC).", "r²SCAN single points at the full cutoff, on the fine mesh with a search for lower electronic states, and on the coarse mesh, in our DFT code (128 atoms): 1,116 s on 16 vCPUs (Intel Xeon).", "single points in PBEsol, RPBE, optB86b-vdW, in our DFT code, 2 runs (127 to 128 atoms): 131 to 181 s each on 8 vCPUs (AMD EPYC).", "relaxations of a reference crystal or molecule in each functional, in our DFT code, 8 runs (1 to 8 atoms): 5 to 62 s each on 8 vCPUs (AMD EPYC).", "a search for forms and paths with the learned potential PET-OMat-S 1.0, which only proposes structures (127 atoms): 647 s on 8 vCPUs (AMD EPYC).", "a stretch of the search for the lowest path, which is many r²SCAN relaxations and elastic bands, in our DFT code (127 atoms): 117 s on one H100.", "r²SCAN single points at the full cutoff, on the fine mesh with a search for lower electronic states, and on the coarse mesh, in our DFT code, 5 runs (127 to 128 atoms): 34 to 49 s each on one H100.", "single points in PBEsol, RPBE, optB86b-vdW, in our DFT code, 2 runs (127 to 128 atoms): 11 to 25 s each on one H100.", "a search for single sites' forms with the learned potential PET-OMat-S 1.0, which only proposes structures, 2 runs (127 to 128 atoms): 57 to 295 s each on 4 vCPUs (AMD EPYC).", "r²SCAN relaxations of one site, in our DFT code, 2 runs (127 to 128 atoms): 143 to 158 s each on 8 vCPUs (AMD EPYC, AMD EPYC 9755).", "r²SCAN single points at the full cutoff, on the fine mesh with a search for lower electronic states, and on the coarse mesh, in our DFT code (127 atoms): 394 s on 32 vCPUs (AMD EPYC)."]}